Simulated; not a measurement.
{"formula": "Zr6CI12", "space_group": "R-3", "property": "relaxed structure and formation energy", "method": {"name": "r²SCAN+rVV10", "program": "our DFT code"}, "notes": ["A learned potential took the relaxation's first steps, and DFT finished it. No distortion of lower symmetry was looked for, except any that an order of spins or orbitals brings, so the crystal may be unstable against one.", "The values with spin–orbit coupling rest on a further run, with no atom moved. All the others leave it out. In our tests on six compounds, our DFT code and VASP differed by 0.01 eV per atom on average in the coupling's effect on the formation energy.", "The hull is built from a list of measured and predicted phases of these elements, in the same method. Most of those were relaxed by a learned potential and then loosely by DFT, which in a few left the potential's cell as it was.", "In our tests the cohesive energies of 22 transition metals missed by 0.4 eV per atom on average, and a compound carries its elements' errors in proportion.", "A label such as I1 counts that element's sites, in the structure's order.", "Our list of phases has no other structure of this formula, so none was compared."], "caution": "Some of these results are doubtful; see the notes after them.", "values": {"formation_energy_eV_per_atom": -1.11, "energy_above_hull_meV_per_atom": 0, "cohesive_energy_eV_per_atom": 4.32, "band_gap_eV": 0.33, "gap_is_direct": false, "least_direct_gap_eV": 0.42, "density_g_per_cm3": 5.6, "volume_Å3_per_atom": 32.49, "magnetic_order": "none", "formation_energy_with_spin_orbit_eV_per_atom": -1.096, "band_gap_with_spin_orbit_eV": 0.33, "least_direct_gap_with_spin_orbit_eV": 0.43, "dimensions_of_bonding": 3, "is_polar": false, "nearest_neighbours_Å": {"Zr–C": 2.26, "Zr–I": 2.88}, "neighbours": {"Zr": "1 C at 2.26 Å, 5 I (4 at 2.88 to 2.95 and 1 at 3.45 Å) and 4 Zr (2 at 3.19 and 2 at 3.21 Å) [ZrCI₅ octahedron, uneven bonds, angles 78 to 103°]", "C": "6 Zr at 2.26 Å", "I1": "3 Zr (1 at 2.93, 1 at 2.95 and 1 at 3.45 Å, the nearest two 66° apart)", "I2": "2 Zr at 2.88 and 2.89 Å (68° apart)"}, "lowest_mixture_of_other_formulas": [{"formula": "Zr6CI14", "space_group": "Cmce", "share_of_atoms": 0.663, "formation_energy_eV_per_atom": -1.147, "structure_is_from": "the Materials Project"}, {"formula": "ZrI2", "space_group": "Pmn2_1", "share_of_atoms": 0.284, "formation_energy_eV_per_atom": -1.048, "structure_is_from": "the Materials Project"}, {"formula": "Zr3C2", "space_group": "Fddd", "share_of_atoms": 0.053, "formation_energy_eV_per_atom": -0.904, "structure_is_from": "OQMD"}], "energy_above_that_mixture_meV_per_atom": -4}, "structure": {"cell": {"a": 14.582, "c": 10.056}, "sites": [["Zr", "18f", 0.0405, 0.1423, 0.8707], ["C", "3a", 0, 0, 0], ["I", "18f", 0.0224, 0.5861, 0.6664], ["I", "18f", 0.0512, 0.1772, 0.3242]], "relaxed_in": "r²SCAN+rVV10", "before_relaxation": {"source": "a calculated one from the Materials Project", "space_group": "R-3", "cell": {"a": 14.82, "c": 10.316}, "sites": [["Zr", "18f", 0.0397, 0.1401, 0.874], ["C", "3a", 0, 0, 0], ["I", "18f", 0.0268, 0.5873, 0.6655], ["I", "18f", 0.0505, 0.1748, 0.317]]}}, "notes_on_the_results": {"notes": ["With a gap as narrow as this crystal's, r²SCAN+rVV10 can put the wrong valley lowest, as it does in Ge.", "Through its 1 C and 5 I, Zr shares edges with 5 Zr, and corners with 3 Zr (Zr–C/I–Zr 168 to 180°).", "The formation energy is relative to ω-Zr (lower in r²SCAN+rVV10 than its usual form), graphite and solid I₂.", "The relaxed crystal is itself among the listed phases, one from the Materials Project, and the Materials Project or the COD lists a sample in its space group.", "No lower state came from starting with parallel or opposed spins.", "The band gap is indirect, from a point near k = (0, 0.94, 0.06) to the zone-boundary point k = (0.5, 0, 0.5). The least direct gap lies at the zone-boundary point k = (0.5, 0.5, 0). Here k is in the reciprocal axes of the conventional cell.", "Spin–orbit coupling changes the gap by at most a third, and on average narrows the direct gaps by under a third of the least one, so the bands are taken not to be inverted by it. Its band edges weren't searched for again with spin–orbit coupling, so its gap with that may be too wide.", "In r²SCAN+rVV10, a gap as narrow as this crystal's is often half the real one, or less."], "on_the_method": {"known_error": "On compounds with a large volume per atom in our tests, it missed measured formation enthalpies by 0.06 eV per atom and volumes by 1.7% on average. Its competing phases and elements may have used any of our builds. Put on one zero, their energies agreed within 0.13 meV per atom in nine of ten, but about one magnetic run in fifty ended in another state."}}, "run_times": {"relaxation_and_ground_state": ["Our DFT code, r²SCAN+rVV10 single point, 4 runs (19 atoms): from 9 s (3×3×3 k-mesh, spin-polarised) to 20 s (3×3×3 k-mesh, spin-polarised, light settings) on 16 vCPUs (AMD EPYC), summing to 48 s.", "Our DFT code, r²SCAN+rVV10 single point, 2 runs (19 atoms, 3×3×3 k-mesh): 12 s (light settings) and 13 s on 4 vCPUs (AMD EPYC).", "Our DFT code, r²SCAN+rVV10 relaxation (19 atoms, 28 k-points, 5 steps): 14 s on 16 vCPUs (AMD EPYC).", "Our DFT code, r²SCAN+rVV10 single point with band energies, 2 runs (19 atoms, 54 k-points): 19 s (bands at 25 k-points) and 21 s (bands at 41 k-points) on 16 vCPUs (AMD EPYC).", "Our DFT code, r²SCAN+rVV10+SOC single point with band energies (19 atoms, 3×3×3 k-mesh, bands at 8 k-points): 24 s on 16 vCPUs (AMD EPYC).", "Together these used 35 vCPU-minutes."]}}